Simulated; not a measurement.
{"formula": "YMg6Ag6", "space_group": "Immm", "property": "plasma frequency and Fermi velocity", "method": {"name": "r²SCAN", "program": "The DFT code and BoltzTraP2 26.3.1", "known_error": "In our tests on 28 metals, its plasma frequencies missed the measured ones by 13% in the median and were mostly too high, most of all in the magnets Fe and FeSn, at 1.7 and 2.6 times the measured."}, "notes": ["BoltzTraP2 interpolated the bands from 7480 irreducible k-points. The sums over the Fermi surface are at 300 K, without spin–orbit coupling. The plasma frequency is Drude's, unscreened. All electrons are taken to have one mean free path λ, which isn't calculated. Correlations that make electrons heavier are left out."], "structure": {"cell": {"a": 5.568, "b": 9.478, "c": 9.79}, "sites": [["Y", "2a", 0, 0, 0], ["Mg", "4g", 0, 0.3419, 0], ["Mg", "4i", 0, 0, 0.3468], ["Mg", "4j", 0.5, 0, 0.1932], ["Ag", "4h", 0, 0.2776, 0.5], ["Ag", "8k", 0.25, 0.25, 0.25]], "relaxed_in": "r²SCAN", "starting_structure": "a calculated one from the Alexandria database"}, "values": {"plasma_frequency_eV": 4.69, "rms_fermi_velocity_1e5_m_per_s": 6.09, "resistivity_times_mean_free_path_1e-16_ohm_m2": 14.9, "lowest_plasma_frequency_eV": 4.57, "highest_plasma_frequency_eV": 4.89, "resistivity_times_mean_free_path_along_best_axis_1e-16_ohm_m2": 13.9, "resistivity_times_mean_free_path_along_worst_axis_1e-16_ohm_m2": 15.9}, "ground_state": {"method": "r²SCAN", "program": "dft", "energy_above_hull_meV_per_atom": 60, "magnetic_order": "none"}, "notes_on_the_results": {"notes": ["The plasma frequency is 4.89 eV along a, 4.61 along b and 4.57 along c, with a root mean square of 4.69. On their own k-mesh, these sums have 0.45 states per eV and atom at the Fermi level.", "The resistivity times λ is 13.9 × 10⁻¹⁶ Ω m² along a, 14.9 along b and 15.9 along c, with a harmonic mean of 14.9."]}, "run_times": {"this_property": ["r²SCAN single point with band energies, 21 runs (13 atoms, 180 k-points): from 13 s (bands at 59 k-points) to 91 s (bands at 935 k-points) on 16 vCPUs, summing to 13 min.", "BoltzTraP2, band interpolation and Boltzmann transport, 5 runs (13 atoms, 9 bands): from 5 s (59 irreducible k-points) to 51 s (2,702 irreducible k-points) on 4 vCPUs (AMD EPYC), summing to 81 s.", "BoltzTraP2, band interpolation and Boltzmann transport (13 atoms, 9 bands, 7,480 irreducible k-points): 2.9 min on 32 vCPUs (AMD EPYC).", "Together these used 5.0 vCPU-hours."]}}